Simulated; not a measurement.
{"formula": "Cu2Al2Te3Se", "space_group": "C2", "property": "point defect", "of": {"defect": "Cu vacancy"}, "method": {"name": "DD-RSH-CAM supercell at one k-point, with the atoms held where r²SCAN+rVV10 left them after a search in PBEsol, and corrected for its size", "program": "VASP 6.6.1, with our DFT code for the band gap and the permittivities, and pydefect 0.10.1 for the correction", "known_error": "This sort of defect wasn't checked systematically, but donors' levels deeper than 0.1 eV were 0.4 eV from measured ones on average, and anion vacancies' 0.2 eV."}, "notes": ["Charges from +1 to −1 were calculated, in a supercell of 48 atoms whose images lie 11.0 Å apart. There, at one mean-value k-point, away from Γ, VASP relaxed six defect structures with PBEsol, and then, with r²SCAN+rVV10, the best at each charge that the defect held. A relaxation stops, often at its first step in the second functional, once it is predicted to gain under 4 meV more in the first or 8 meV in the second, and that gain is counted. One that runs out of steps may have up to 50 meV left. The size correction (after Kumagai and Oba) uses a static permittivity of 9.7 to 10.1 by axis.", "A shallow level's depth isn't the hybrid's own, since the model takes its mass and permittivity from the study in r²SCAN.", "The remaining notes are on the crystal's structure and ground state.", "r²SCAN+rVV10 puts Cu's and Ag's filled d levels too high, so such a compound's gap is typically 0.6 to 1.1 eV too narrow, and can close."], "caution": "Some of these results are doubtful; see the notes after them.", "structure": {"cell": {"a": 13.076, "b": 5.901, "c": 5.909, "beta": 116.39}, "sites": [["Cu", "4c", 0.1195, 0, 0.8569], ["Al", "4c", 0.1204, 0.474, 0.3827], ["Te", "2a", 0, 0.7421, 0], ["Te", "4c", 0.2498, 0.7359, 0.7594], ["Se", "2b", 0, 0.236, 0.5]], "relaxed_in": "r²SCAN+rVV10", "starting_structure": "a calculated one from the Open Quantum Materials Database"}, "values": {"host_band_gap_eV": 2.48, "stable_charges": [0, -1], "transition_levels": [{"charges": "0/-1", "above_valence_band_eV": 0.06, "below_conduction_band_eV": 2.42, "kind": "shallow acceptor"}]}, "ground_state": {"method": "r²SCAN+rVV10", "program": "our DFT code", "energy_above_hull_meV_per_atom": 13, "magnetic_order": "none"}, "notes_on_the_results": {"notes": ["VASP then ran DD-RSH-CAM on two of the defect's structures and on the perfect cell, with the atoms held. Those are the states that were stable in r²SCAN or might become so, and the hybrid hasn't tested any other charge. The valence-band top is the perfect cell's highest level, moved by r²SCAN's step from its k-point to the true top, and the gap of 2.5 eV is DD-RSH-CAM's by our DFT code. These values leave out spin–orbit coupling, which narrows the ground state's gap by 0.10 eV. DD-RSH-CAM's share of exact exchange falls from 100% at short range to 12% at long range, which is the inverse of the crystal's electronic permittivity, and is half way between at 0.4 Å. In our tests DD-RSH-CAM gives Cu₂O its measured gap, but makes those of CuCl, CuBr and CuI 0.5 to 0.8 eV too wide.", "As the Fermi level rises through the gap, the defect's charge goes from 0 to −1. (0/−1) is shallow: no deeper state of its hole was found, and a hydrogen-like model with a calculated band mass of 0.43 free-electron masses binds it by roughly 0.06 eV. No positive state was found to be stable in the gap.", "Counting from the valence-band top, the study from r²SCAN+rVV10's energies, in HSE06's gap of 2.0 eV, has (0/−1) shallow, about 0.06 eV from the valence-band top by a hydrogen-like model.", "At a charge of −1, its nearest Se (at first 2.43 Å away) moves about 0.05 Å inwards, and its 3 nearest Te (at first 2.57 Å away) move about 0.15 Å inwards.", "In DD-RSH-CAM some of the charge is in a band at a charge of 0, so that state is left out.", "These further numbers aren't settled. A state at a charge of 0 isn't counted, since some of the charge is in a band. If it is counted, then by DD-RSH-CAM's own states, at 0 and −1, (0/−1) lies 0.14 eV above the valence-band top. The energy of so spread a hole depends on the cell. At its one k-point, the perfect crystal's highest filled level lies 0.20 eV below the valence-band top, and the hole gains up to 0.21 eV by exchange with itself."]}, "run_times": {"this_property": ["Our DFT code, r²SCAN DFPT permittivity and Born charges with their ground state (8 atoms, 128 k-points, further k-points of its own for the field's response): 50 s on 16 vCPUs (AMD EPYC).", "Our DFT code, RPA@r²SCAN dielectric matrix at one q-point with its ground state (8 atoms, 4 k-points, 852 empty bands, 150 eV screening cutoff): 18 s on 16 vCPUs (AMD EPYC).", "Our DFT code, DD-RSH-CAM single point (8 atoms, 75 k-points): 95 s on 16 vCPUs (AMD EPYC).", "Our DFT code, DD-RSH-CAM's screened stand-in single point with band energies (8 atoms, 75 k-points, bands at 3 k-points): 2.3 min on 16 vCPUs (AMD EPYC).", "Our DFT code, r²SCAN single point, 2 runs (8 atoms): 12 s (48 k-points) and 21 s (200 k-points) on 4 vCPUs (AMD EPYC).", "Our DFT code, r²SCAN single point with band energies, 3 runs (8 atoms): from 11 s (48 k-points, bands at 20 k-points) to 24 s (48 k-points, bands at 106 k-points) on 4 vCPUs (AMD EPYC), summing to 57 s.", "Our DFT code, HSE06 single point with band energies (8 atoms, 75 k-points, bands at 3 k-points): 2.0 min on 16 vCPUs (AMD EPYC).", "Our DFT code, r²SCAN DFPT Γ-point phonons, permittivity and Born charges with their ground state (8 atoms, 128 k-points, further k-points of its own for the field's response): 1.7 min on 16 vCPUs (AMD EPYC).", "pydefect, finite-size charge corrections, 6 runs: 2 to 3 s each on 4 vCPUs (AMD EPYC), summing to 16 s.", "Its runs, timed or not, include those on the perfect crystal, and the semilocal search for the defect's structures."]}}